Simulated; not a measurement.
{"formula": "MnFe3Co8Ga4", "space_group": "R-3m", "property": "electric field gradients and quadrupole couplings", "method": {"name": "r²SCAN", "program": "dft", "known_error": "In our tests on 74 crystals, none a known magnet or with a U, 83 quadrupole couplings lay typically 10% from the measured ones, but small ones can be far off, and in four salts with nearly degenerate d orbitals Fe's Mössbauer splittings were mostly 1.6 to 3 times too large."}, "notes": ["The gradients are for atoms at rest. Vzz is the tensor's principal value of largest size. A coupling is the size of eQVzz/h, for the isotope's tabulated quadrupole moment Q (Stone, IAEA, INDC(NDS)-0833, 2021). A site's number counts its element's sites in the structure's order.", "The gradients are those of the magnetic state, whose order, uneven filling of the orbitals or slight distortion can give a site a gradient or an asymmetry that the structure's symmetry forbids. Where it makes a site's atoms differ, the largest is given. An NQR line leaves out the hyperfine field of that order, which would split it.", "The remaining notes are on the crystal's structure and ground state.", "r²SCAN can give a metal moments that are too large, or that the real one lacks, and can choose the wrong order."], "caution": "Some of these results are doubtful; see the notes after them.", "structure": {"cell": {"a": 4.011, "c": 39.306}, "sites": [["Mn", "3a", 0, 0, 0], ["Fe", "3b", 0, 0, 0.5], ["Fe", "6c", 0, 0, 0.25], ["Co", "6c", 0, 0, 0.0632], ["Co", "6c", 0, 0, 0.1874], ["Co", "6c", 0, 0, 0.3117], ["Co", "6c", 0, 0, 0.4375], ["Ga", "6c", 0, 0, 0.1251], ["Ga", "6c", 0, 0, 0.3744]], "relaxed_in": "r²SCAN", "starting_structure": "a guess, made by putting other elements into another crystal's structure, and relaxing or resizing it with learned potentials"}, "values": {"sites": {"Mn": {"Vzz_1e21_V_per_m2": -0.05, "asymmetry": 0.0, "isotope": "55Mn", "quadrupole_coupling_size_MHz": 0.436, "highest_NQR_line_MHz": 0.131}, "Fe1": {"Vzz_1e21_V_per_m2": null}, "Fe2": {"Vzz_1e21_V_per_m2": -0.02}, "Co1": {"Vzz_1e21_V_per_m2": -0.61, "asymmetry": 0.0, "isotope": "59Co", "quadrupole_coupling_size_MHz": 6.19, "highest_NQR_line_MHz": 1.33}, "Co2": {"Vzz_1e21_V_per_m2": null}, "Co3": {"Vzz_1e21_V_per_m2": 0.61, "asymmetry": 0.0, "isotope": "59Co", "quadrupole_coupling_size_MHz": 6.16, "highest_NQR_line_MHz": 1.32}, "Co4": {"Vzz_1e21_V_per_m2": 0.05, "asymmetry": 0.0, "isotope": "59Co", "quadrupole_coupling_size_MHz": 0.471, "highest_NQR_line_MHz": 0.101}, "Ga1": {"Vzz_1e21_V_per_m2": -0.52, "asymmetry": 0.0, "Vzz_axis": "along c (towards a neighbouring Co)", "isotope": "69Ga", "quadrupole_coupling_size_MHz": 2.16, "highest_NQR_line_MHz": 1.08}, "Ga2": {"Vzz_1e21_V_per_m2": 0.6, "asymmetry": 0.0, "Vzz_axis": "along c (towards a neighbouring Co)", "isotope": "69Ga", "quadrupole_coupling_size_MHz": 2.47, "highest_NQR_line_MHz": 1.24}}}, "ground_state": {"method": "r²SCAN", "program": "dft", "energy_above_hull_meV_per_atom": 0, "magnetic_order": "ferromagnetic"}, "notes_on_the_results": {"notes": ["In 10²¹ V/m², Vzz comes out as −0.13 (asymmetry 0.00) at Fe1 and −0.13 (asymmetry 0.00) at Co2. That isn't given as a value, since it changes much with the k-points.", "At Ga1, a coarser mesh of k-points changes the gradient by 9%.", "By Löwdin's projections, Ga1's p orbital along the axis of Vzz holds 0.97 electrons, and the two across it 0.97 each on average; Ga2's p orbital along the axis of Vzz holds 0.96 electrons, and the two across it 0.96 each on average. These counts move charge from anions to cations, so they compare only between sites with like neighbours, and to about 0.03 electron. In our tests an imbalance of under 0.2 electron followed the gradient poorly.", "At Mn, Fe2, Co1, Co3 and Co4, a coarser mesh of k-points may change the gradient by up to a quarter, or by 0.04 × 10²¹ V/m² where it is small.", "At Fe2 the asymmetry comes out as 0.00. Only Vzz is given as a value, and it shows only that the gradient is near zero, since in a metal so small a one may be mostly the k-mesh's noise."]}, "run_times": {"this_property": ["r²SCAN single point with electric field gradients, 2 runs (16 atoms, spin-polarised): 33 s (432 k-points) and 61 s (1,024 k-points) on 16 vCPUs (AMD EPYC).", "r²SCAN single point (16 atoms, 1,352 k-points, spin-polarised): 2.0 min on 16 vCPUs (AMD EPYC).", "Together these used 57 vCPU-minutes."]}}